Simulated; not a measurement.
{"formula": "Nb2FePt9", "space_group": "P4/mmm", "property": "orbital make-up of the electronic states", "method": {"name": "r²SCAN, with Löwdin's projections of the states", "program": "our DFT code", "known_error": "In our tests on 61 crystals, our DFT code and VASP agreed within 0.05 eV on a centre and 1 point on a share nine times in ten, but another choice of orbitals often changes a share by 10 to 60% of itself, and typically moves a centre by 0.1 eV, or by 0.3 for an early metal's d and 0.7 for a metal's p."}, "notes": ["Our DFT code projects the states on free atoms' orbitals, made orthogonal by Löwdin's method, and our own script averages over energy, so counts and shares are approximate.", "A shell's centre is the mean energy of the middle 80% of its filled states, over all its element's atoms, and its marks are the means around their 10% and 90% points. Its count includes its share of the bonds, so a formally empty shell has one too.", "Energies are from the Fermi level, and states are counted down to −12 eV, or −17 for Nb 4d. A shell may have gaps between its marks, so its centre is a mean and needn't be a level. Weight in a distant band can pull a mark far out, and the centre too.", "Densities of states are of both spins, and are converged to about 5%, except beside narrow peaks and in dips. Those at the Fermi level are averaged over about 0.1 eV, so beside a steep edge they take in its tail.", "The rest of the states lies in shells that aren't named, such as most elements' outer s, or in no orbital, as between the atoms. Most metals' empty p shells aren't projected on, so their neighbours' counts and shares take in part of that weight.", "These states are calculated without spin–orbit coupling, which would split Pt 5d.", "The remaining notes are on the crystal's structure and ground state.", "r²SCAN puts the magnetic metals Cr, Fe and Co too low in energy beside many of their compounds, so one that has been made can seem unstable, most of all where that element is among its competing phases.", "r²SCAN can give a metal moments that are too large, or that the real one lacks, and can choose the wrong order."], "caution": "The crystal's structure or ground state is in some doubt; see the notes after the results.", "values": {"filled_shells": {"Nb 4d": {"electrons_per_atom": 4.0, "centre_eV": -4.22, "lower_mark_eV": -7.0, "upper_mark_eV": -1.2}, "Fe 3d": {"electrons_per_atom": 6.4, "centre_eV": -3.76, "lower_mark_eV": -5.9, "upper_mark_eV": -0.9}, "Pt 5d": {"electrons_per_atom": 8.9, "centre_eV": -4.09, "lower_mark_eV": -6.6, "upper_mark_eV": -1.5}}, "states_at_the_fermi_level_per_eV_per_atom": 0.27, "mean_states_per_eV_per_atom_in_ranges_from_the_fermi_level": {"−1.5 to 0 eV": 0.58, "−0.3 to 0 eV": 0.45, "0 to 0.3 eV": 0.49, "0 to 1.5 eV": 1.05}, "shares_at_the_fermi_level_percent": {"Pt 5d": 48, "Nb 4d": 25, "Fe 3d": 20, "the rest": 8}, "states_at_the_fermi_level_per_eV_per_atom_of_its_element": {"Nb 4d": 0.41, "Fe 3d": 0.64, "Pt 5d": 0.17}}, "structure": {"cell": {"a": 3.956, "c": 11.797}, "sites": [["Nb", "2g", 0, 0, 0.3252], ["Fe", "1a", 0, 0, 0], ["Pt", "1c", 0.5, 0.5, 0], ["Pt", "2e", 0, 0.5, 0.5], ["Pt", "2h", 0.5, 0.5, 0.3343], ["Pt", "4i", 0, 0.5, 0.1673]], "relaxed_in": "r²SCAN", "starting_structure": "a calculated one from the Alexandria database"}, "ground_state": {"method": "r²SCAN", "program": "our DFT code", "energy_above_hull_meV_per_atom": 34, "magnetic_order": "antiferromagnetic"}, "notes_on_the_results": {"notes": ["Within 1.5 eV of the Fermi level the density of states, per eV and atom and averaged over about 0.1 eV, is highest (1.44) at +0.55 eV. Within 1.5 eV of the Fermi level it is lowest (0.26) at +0.05 eV.", "The remaining notes are on the crystal's structure and ground state.", "In its magnetic order, a distortion strains the crystal by up to 0.4%, which is averaged out in the structure that is given."]}, "run_times": {"this_property": ["Our DFT code, r²SCAN single point with density of states (24 atoms, 135 k-points, 918-point k-mesh for the density of states, spin-polarised): 88 s on 16 vCPUs (AMD EPYC)."]}}